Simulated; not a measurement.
{"material": "AlN with Sc on 33.3% of the cation sites, with the dopants in quasi-random arrangement 3, stress-free", "series": ["AlN with 16 Sc on cation sites, in a cell of 48 formula units, stress-free: the dopants' arrangement changes", "AlN with n Sc on cation sites, in a cell of 48 formula units, with the dopants in quasi-random arrangement 3, stress-free: the number n changes"], "method": "Plane-wave PAW DFT in our DFT code, with static nuclei, in a neutral periodic cell of 48 formula units, Al32Sc16N48. Structures were searched with the learned potential PET-MAD, which also proposed the steps, and relaxed on r²SCAN+rVV10's forces at the k-point (¼, ¼, ¼). Values in r²SCAN, PBEsol and LDA are each relaxed again in that functional, on its own lattice, and HSE06's are single points on the r²SCAN+rVV10 structures. Energies, gaps and charges are taken on four k-points that include Γ, after a search for lower electronic states, which also tries spin in the main method, and in the others if the gap is narrow. A gap is between the last filled and the first empty level there, a defect's included. The smooth cutoff is centred at 570 eV, or 510 eV in HSE06. The cell's size and c/a are free, and it keeps its hexagonal shape. The cations are in one fixed quasi-random arrangement. Coordinations are Hoppe's effective ones, with their weighted bond lengths. The dopants' and vacancies' sites aren't searched again in the reversed state, so it can differ in energy. Uniform reversal is a climbing elastic band on which the columns of atoms along c are held in step. The atoms are otherwise free. A barrier is its top over the starting state. That top wasn't tested for a second unstable direction, so a lower way may lie beside it. The polarisation is half the charge that a reversal moves along c, by Berry phases. Those phases, and the images' and the reversed state's energies, are at (¼, ¼, ¼). The steepest slope is the field along c at which the band's own path would run downhill throughout. Nothing is relaxed in a field, so it only estimates the intrinsic coercive field. Real films switch by nuclei and moving walls, at lower fields. The free path holds no atoms, and its barrier depends on the cell's size. It was searched with PET-MAD, on which its way between the saddles rests. The other methods have only the saddle that is highest in the main one.", "known_errors": ["The checks against measurements give mean differences, for r²SCAN+rVV10 unless another method is named. Our marks were set beforehand. A value's is in brackets, and changes between compositions or stresses have to be within 50% of their size, with 80% going the right way.", "The polarisation, against the remanent one of AlScN, AlBN, AlYN, AlGdN, GaScN and ZnMgO films: 7% off on 15 values (mark 10%); the changes are 37% off; 6 of 6 go the right way. This met our marks.", "The steepest slope of a uniform reversal's energy against its polarisation, in stress-free cells, against alloy films' coercive fields: 4.0 times as large on 9 values (mark 50%). This missed our marks. In clamped AlScN it's 6 times. Films switch by nuclei and moving walls.", "That slope's relative changes, against those of coercive fields: the changes are 39% off; 12 of 14 go the right way. This met our marks.", "Barriers have no measured values. Other dopants weren't checked, nor the effects of vacancies.", "VASP's r²SCAN+rVV10 differs by 1% on 6 barriers (of 228 meV per formula unit on average).", "In undoped crystals, on 24 barriers (of 409 meV per formula unit on average), the differences from the RPA are 3% for r²SCAN+rVV10, 4% for r²SCAN, 8% for PBEsol, 4% for LDA and 2% for HSE06.", "The free path is searched twice, the second time harder, and the lower sound one is kept. ", "Our DFT code warns that the Berry phases' mesh is coarse, but 2×2×4 k-points changed 7 polarisations by 0.2% at most.", "Another quasi-random arrangement of the dopants changed 12 uniform barriers by 4% on average, and 19 meV per formula unit at most."], "starting_state": {"r²SCAN+rVV10": {"a_A": 3.261, "c_A": 5.003, "c_over_a": 1.534, "mean_u": 0.3942, "least_and_most_buckling_of_a_column_A": [0.36, 0.62], "volume_per_cation_site_A3": 23.03, "by_element": {"Al": {"coordination": 4.0, "bond_A": 1.909, "bader_charge_e": 2.49}, "Sc": {"coordination": 4.0, "bond_A": 2.071, "bader_charge_e": 1.88}, "N": {"coordination": 3.8, "bond_A": 1.947, "bader_charge_e": -2.29}}}, "gap_eV": {"r²SCAN+rVV10": 3.86, "HSE06": 4.71}}, "uniform_reversal": {"by the layered hexagonal structure": {"motion": "Each buckled layer flattens, and buckles the other way.", "barrier_meV_per_formula_unit": {"r²SCAN+rVV10": 81.1, "r²SCAN": 90.2, "PBEsol": 52.9, "LDA": 46.6, "HSE06": 79.7}, "polarisation_uC_per_cm2": {"r²SCAN+rVV10": 111.2, "r²SCAN": 111.9, "PBEsol": 109.2, "LDA": 109.5}, "steepest_slope_as_a_field_there_and_back_MV_per_cm": {"r²SCAN+rVV10": [12.9, 11.5], "r²SCAN": [14.0, 12.7], "PBEsol": [9.3, 8.2], "LDA": [8.7, 7.5]}, "reversed_state's_energy_meV_per_formula_unit": {"r²SCAN+rVV10": 7.0, "r²SCAN": 6.8, "LDA": 6.5}, "r²SCAN+rVV10": {"anions'_mean_travel_against_the_cations_A": 1.06, "effective_charge_of_an_anion_over_that_travel_e": -3.02, "images": {"charge_switched_uC_per_cm2": [0.0, 7.5, 17.0, 30.0, 48.2, 72.4, 114.6, 149.9, 174.0, 192.1, 205.1, 214.8, 222.4], "energy_meV_per_formula_unit": [0.0, 22.4, 46.0, 70.0, 80.6, 72.5, 79.7, 69.9, 48.5, 27.5, 12.7, 7.0], "largest_force_left_eV_per_A": 0.05}}, "top": {"r²SCAN+rVV10": {"a_A": 3.399, "c_A": 4.402, "c_over_a": 1.295, "mean_u": 0.4664, "least_and_most_buckling_of_a_column_A": [0.1, 0.18], "volume_per_cation_site_A3": 22.03, "by_element": {"Al": {"coordination": 4.2, "bond_A": 1.947, "bader_charge_e": 2.51}, "Sc": {"coordination": 4.6, "bond_A": 2.1, "bader_charge_e": 1.88}, "N": {"coordination": 4.2, "bond_A": 1.988, "bader_charge_e": -2.3}}}, "gap_eV": {"r²SCAN+rVV10": 2.19, "HSE06": 3.02}}}}, "lowest_free_path_found": {"search": "PET-MAD relaxed 10 paths, towards 1 reversed state. The one that was kept, by its r²SCAN+rVV10 top, began as the route by the layered hexagonal structure, taken by single columns. It has 19 high summits in PET-MAD, of which r²SCAN+rVV10 refined 2.", "barrier_meV_per_formula_unit": {"r²SCAN+rVV10": 66.1, "r²SCAN": 63.8, "HSE06": 63.4}, "r²SCAN+rVV10": {"barrier_eV_per_cell": 3.17, "barrier_over_the_lowest_uniform_one": 0.82, "columns_at_the_top": {"under a fifth of the way": 7, "on their way": 1, "over four fifths of the way": 16}}, "top": {"r²SCAN+rVV10": {"a_A": 3.279, "c_A": 5.0, "c_over_a": 1.525, "mean_u": 0.5325, "least_and_most_buckling_of_a_column_A": [-0.62, 0.61], "volume_per_cation_site_A3": 23.28, "by_element": {"Al": {"coordination": 3.9, "bond_A": 1.903, "bader_charge_e": 2.49}, "Sc": {"coordination": 4.0, "bond_A": 2.074, "bader_charge_e": 1.88}, "N": {"coordination": 3.7, "bond_A": 1.942, "bader_charge_e": -2.29}}}, "gap_eV": {"r²SCAN+rVV10": 3.44, "HSE06": 4.26}}}, "changes": {"from": "AlN with Sc on 33.3% of the cation sites, stress-free", "the barrier to uniform reversal by the layered hexagonal structure, in meV per formula unit": {"r²SCAN+rVV10": -0.7, "r²SCAN": -1.0, "PBEsol": 0.2, "LDA": 0.6, "HSE06": -0.6, "methods_agree_on_the_sign": "too close to tell"}, "the barrier on the lowest free path found, in meV per formula unit": {"r²SCAN": 5.7, "HSE06": 6.5, "methods_agree_on_the_sign": "yes"}, "the polarisation that reverses by the layered hexagonal structure, in μC/cm²": {"r²SCAN+rVV10": 0.7, "r²SCAN": 0.6, "PBEsol": 0.8, "LDA": 0.9, "methods_agree_on_the_sign": "yes"}}, "r²SCAN+rVV10_structure_at_the_top_by_the_layered_hexagonal_structure": {"cell_A": [[10.198, 0.0, 0.0], [0.0, 11.776, 0.0], [0.0, 0.0, 8.803]], "fractional_positions": {"Al": "0.9994 0.0055 0.9766; 0.1640 0.2448 0.9825; 0.0001 0.1650 0.2333; 0.1650 0.4034 0.2356; 0.9967 0.0078 0.4881; 0.1651 0.2461 0.4827; 0.0011 0.1641 0.7323; 0.0037 0.4913 0.9765; 0.0014 0.4920 0.4882; 0.9921 0.6628 0.7384; 0.1657 0.9243 0.7361; 0.3329 0.0082 0.9840; 0.4957 0.2486 0.9732; 0.3323 0.1693 0.2288; 0.4968 0.2502 0.4931; 0.3311 0.1656 0.7372; 0.4987 0.4150 0.7372; 0.3266 0.4886 0.9803; 0.5057 0.9225 0.2378; 0.3308 0.4908 0.4850; 0.3366 0.6603 0.7362; 0.4977 0.9230 0.7287; 0.8389 0.2474 0.9752; 0.6717 0.0084 0.4939; 0.8379 0.2468 0.4912; 0.6676 0.1720 0.7345; 0.8351 0.4130 0.7370; 0.8364 0.7553 0.9831; 0.6682 0.6765 0.2357; 0.8312 0.9235 0.2341; 0.6713 0.6720 0.7309; 0.8389 0.9192 0.7315", "Sc": "0.1665 0.4103 0.7259; 0.1641 0.7509 0.9718; 0.9954 0.6575 0.2229; 0.1617 0.9248 0.2250; 0.1635 0.7468 0.4865; 0.4954 0.4124 0.2269; 0.3332 0.0084 0.4787; 0.5005 0.7556 0.9772; 0.3338 0.6574 0.2268; 0.4988 0.7535 0.4839; 0.6698 0.0011 0.9697; 0.6663 0.1655 0.2313; 0.8396 0.4113 0.2274; 0.6690 0.5044 0.9759; 0.6685 0.4974 0.4848; 0.8379 0.7582 0.4791", "N": "0.9856 0.0080 0.2096; 0.1645 0.2412 0.2154; 0.0002 0.1678 0.4683; 0.1644 0.4097 0.4661; 0.0000 0.0022 0.7173; 0.1661 0.2349 0.7122; 0.0008 0.1666 0.9599; 0.1653 0.4070 0.9653; 0.0141 0.4863 0.2075; 0.1649 0.7508 0.2123; 0.9977 0.6499 0.4671; 0.1529 0.9241 0.4684; 0.9906 0.5019 0.7187; 0.1652 0.7502 0.7232; 0.9880 0.6565 0.9631; 0.1672 0.9325 0.9618; 0.3459 0.0075 0.2133; 0.4898 0.2429 0.2057; 0.3332 0.1809 0.4638; 0.4912 0.4087 0.4717; 0.3321 0.0031 0.7183; 0.4971 0.2485 0.7220; 0.3298 0.1691 0.9637; 0.4896 0.4108 0.9604; 0.3182 0.4849 0.2122; 0.5079 0.7599 0.2183; 0.3325 0.6507 0.4688; 0.5135 0.9291 0.4722; 0.3419 0.4999 0.7143; 0.4981 0.7529 0.7197; 0.3332 0.6498 0.9618; 0.4879 0.9280 0.9556; 0.6678 0.9927 0.2153; 0.8446 0.2413 0.2091; 0.6664 0.1728 0.4775; 0.8452 0.4061 0.4719; 0.6699 0.0035 0.7170; 0.8365 0.2482 0.7186; 0.6677 0.1797 0.9573; 0.8439 0.4085 0.9602; 0.6682 0.5155 0.2155; 0.8254 0.7616 0.2131; 0.6693 0.6699 0.4710; 0.8342 0.9358 0.4695; 0.6676 0.4993 0.7214; 0.8369 0.7546 0.7184; 0.6789 0.6787 0.9556; 0.8488 0.9138 0.9580"}}, "run_times": ["one route's r²SCAN+rVV10 relaxations and elastic bands in our DFT code, with starts and steps from PET-MAD (96 atoms): 354 s on 16 vCPUs (AMD EPYC).", "a search for paths with PET-MAD, and its r²SCAN+rVV10 saddles in our DFT code, 2 runs (96 atoms): 6,650 to 11,603 s each on 8 vCPUs (Intel Xeon).", "r²SCAN+rVV10 single points in our DFT code, with a search for lower electronic states and Bader charges (96 atoms): 957 s on 8 vCPUs (Intel Xeon).", "the phases, bands and saddle relaxed again in r²SCAN, in our DFT code, with steps from PET-MAD (96 atoms): 848 s on 8 vCPUs (Intel Xeon).", "r²SCAN single points in our DFT code, with a search for lower electronic states (96 atoms): 704 s on 8 vCPUs (Intel Xeon).", "the phases, bands and saddle relaxed again in PBEsol, in our DFT code, with steps from PET-MAD (96 atoms): 497 s on 8 vCPUs (Intel Xeon).", "PBEsol single points in our DFT code, with a search for lower electronic states (96 atoms): 106 s on 8 vCPUs (Intel Xeon).", "the phases, bands and saddle relaxed again in LDA, in our DFT code, with steps from PET-MAD (96 atoms): 892 s on 8 vCPUs (Intel Xeon).", "LDA single points in our DFT code, with a search for lower electronic states (96 atoms): 101 s on 8 vCPUs (Intel Xeon).", "HSE06 single points in our DFT code, with a search for lower electronic states (96 atoms): 1,763 s on 16 vCPUs (Intel Xeon).", "r²SCAN+rVV10 single points in our DFT code, with a search for lower electronic states and Berry phases (96 atoms): 254 s on 16 vCPUs (AMD EPYC).", "r²SCAN single points in our DFT code, with a search for lower electronic states and Berry phases (96 atoms): 559 s on 8 vCPUs (Intel Xeon).", "PBEsol single points in our DFT code, with a search for lower electronic states and Berry phases (96 atoms): 154 s on 8 vCPUs (Intel Xeon).", "LDA single points in our DFT code, with a search for lower electronic states and Berry phases (96 atoms): 86 s on 8 vCPUs (AMD EPYC)."]}